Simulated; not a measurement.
{"formula": "V2O5", "space_group": "P-1", "property": "elastic stiffness", "method": {"name": "r²SCAN, from the stresses under strains of about 1% with the atoms relaxed, at 0 K", "program": "dft", "known_error": "In our tests of r²SCAN on semiconductors and insulators without moments, the bulk modulus was typically 6% from the measured one (167 crystals), and the shear modulus 4%, mostly too high (57)."}, "notes": ["The constants are the independent ones, in Voigt's notation, with x along a and y in the plane of a and b.", "The first three moduli are a polycrystal's, as Hill's means of Reuss's and Voigt's bounds, and they give the sound speeds and the Debye temperature. The hydrostatic bulk modulus is a single crystal's, in the limit of zero pressure. The minimum conductivity is Cahill's estimate of what vibrations alone would carry in the same solid fully disordered, at high temperature, and isn't the crystal's.", "An elastically stable crystal can still have unstable vibrations.", "The remaining notes are on the crystal's structure and ground state.", "A crystal with this formula and space group has been made, but this one began from another, predicted structure, and needn't have the same arrangement of atoms.", "In our tests on thirteen oxides of pentavalent V, the gap in r²SCAN was from 13% narrower than the measured one to 30% wider, and more often wider."], "caution": "Some of these results are doubtful; see the notes after them.", "structure": {"cell": {"a": 5.143, "b": 5.467, "c": 6.927, "alpha": 101.28, "beta": 93.96, "gamma": 89.91}, "sites": [["V", "2i", -0.0011, 0.4672, 0.3023], ["V", "2i", 0.2831, 0.1378, 0.0237], ["O", "2i", 0.0463, 0.8349, 0.8626], ["O", "2i", 0.1124, 0.3063, 0.7997], ["O", "2i", 0.2173, 0.5778, 0.522], ["O", "2i", 0.3458, 0.413, 0.1658], ["O", "2i", 0.4568, 0.9364, 0.1495]], "relaxed_in": "r²SCAN", "starting_structure": "a calculated one from the Open Quantum Materials Database"}, "values": {"bulk_modulus_GPa": 54.8, "shear_modulus_GPa": 22.7, "young_modulus_GPa": 59.8, "poisson_ratio": 0.32, "elastically_stable": true, "elastic_constants_GPa": {"C11": 81.9, "C12": 37.5, "C13": 22.9, "C22": 102, "C23": 53.7, "C33": 144, "C44": 18.1, "C55": 17.2, "C66": 27.4, "C14": -4.2, "C15": 6.1, "C16": -13.4, "C24": -9.2, "C25": 3.1, "C26": -18.6, "C34": -6.3, "C35": -10.3, "C36": -18.0, "C45": -3.3, "C46": 9.5, "C56": 3.1}, "density_g_per_cm3": 3.17, "hydrostatic_bulk_modulus_GPa": 47.7, "bulk_modulus_bounds_GPa": [47.7, 61.8], "shear_modulus_bounds_GPa": [18.6, 26.8], "universal_anisotropy_index": 2.5, "bulk_over_shear_modulus": 2.41, "young_moduli_along_x_y_z_GPa": [63.3, 66.7, 106], "linear_compressibilities_along_x_y_z_per_TPa": [10.7, 6.12, 4.19], "longitudinal_sound_speed_km_per_s": 5.18, "transverse_sound_speed_km_per_s": 2.68, "mean_sound_speed_km_per_s": 3.0, "debye_temperature_K": 373, "minimum_lattice_thermal_conductivity_W_per_m_K": 1.0}, "measured": ["Measured on V2O5 (Pmmn): bulk modulus 50 GPa.", "Measured on V2O5 (rhombic, Pmmn): density 3.357 g/cm³ (291 K).", "Measured on V2O5 (Pmmn): density 3.35 g/cm³ (298 K).", "Measured on V2O5 (Pmmn): density 3.36 g/cm³ (293 K)."], "ground_state": {"method": "r²SCAN", "program": "dft", "energy_above_hull_meV_per_atom": 100, "magnetic_order": "none"}, "notes_on_the_results": {"notes": ["The crystal is so anisotropic that its polycrystal's shear modulus, and what follows from that, is only a rough guide.", "The remaining notes are on the crystal's structure and ground state.", "The crystal lies 100 meV per atom above another structure of this formula, one from our own calculations in space group P4/n.", "Another structure of this formula, a measured one (COD 2020756) in space group Pmmn, lies 88 meV per atom below the crystal."]}, "run_times": {"this_property": ["r²SCAN relaxation in a fixed cell for the elastic constants, 13 runs (14 atoms, 120 k-points): from 11 s (7 steps) to 28 s (6 steps) on 16 vCPUs, summing to 4.0 min."]}}